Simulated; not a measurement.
{"series": "water at one passivated site (at H183, a dangling bond on C, backed by three C (a C on a Si site of the top layer)) in a stack of SiO₂ on the polar faces of 4H-SiC (model 4), by the passivant", "what_changes": "the passivant", "about": "These values are gathered from the members' own records, and the series may have further members that aren't given here. A pair of members is compared in the methods that have both. The methods disagree on it if two put it in opposite orders, each by more than any stated margin, and it's otherwise too close to tell if one is within that margin. Signs are counted likewise. A percentage is null where the mean size is within the margin. Agreement between methods doesn't show that they're right.", "quantities": [{"quantity": "the barrier from the start, in eV", "methods_and_checks": [{"for": ["Cl"], "about": "Plane-wave PAW DFT, with waves that fade out about a cutoff of 510 eV and end at 561, the one k-point (¼, ¼, ¼) and 0.01 eV of Gaussian smearing. A learned potential proposed each route, and r²SCAN and HSE06 each relaxed its ends and its elastic band, unless a member's note says otherwise. The other hybrids are single points on HSE06's path, and the other functionals on r²SCAN's. Each member has its own lowest route, so the partner atoms can differ, as well as what the series changes. A route has a start and an end. Each is this route's own local minimum, with the reactants or the products side by side, and their lowest form can lie well under it. A site alone was relaxed once from the clean stack's structure, with no search for lower forms. Against 10 measured activation energies of H₂'s reaction with dangling bonds and of the H's loss, with zero-point terms, HSE06 was 0.35 eV off on average (16% of their size). That missed our marks, but beat predicting no change between like cases. The others' mean misses were: HISS 0.36 eV (17%), r²SCAN 0.39 eV (18%). At the Si and Ge of a channel, its barriers counted from H₂ in the gas were on average 0.33 eV too low (21%), and its energies to free an H atom 0.48 eV too high (18%). Some of the measured barriers count from H₂ dissolved in the oxide, which could move that first error by 0.1 eV (6%) either way. Those are all in Si, SiGe, SiC or SiO₂, and no other material's, passivant's or step's energy was checked."}, {"for": ["H"], "about": "Plane-wave PAW DFT, with waves that fade out about a cutoff of 510 eV and end at 561, the one k-point (¼, ¼, ¼) and 0.01 eV of Gaussian smearing. A learned potential proposed each route, and r²SCAN and HSE06 each relaxed its ends and its elastic band, unless a member's note says otherwise. The other hybrids are single points on HSE06's path, and the other functionals on r²SCAN's. Each member has its own lowest route, so the partner atoms can differ, as well as what the series changes. A route has a start and an end. Each is this route's own local minimum, with the reactants or the products side by side, and their lowest form can lie well under it. Against 10 measured activation energies of H₂'s reaction with dangling bonds and of the H's loss, with zero-point terms, HSE06 was 0.35 eV off on average (16% of their size). That missed our marks, but beat predicting no change between like cases. The others' mean misses were: HISS 0.36 eV (17%), r²SCAN 0.39 eV (18%). At the Si and Ge of a channel, its barriers counted from H₂ in the gas were on average 0.33 eV too low (21%), and its energies to free an H atom 0.48 eV too high (18%). Some of the measured barriers count from H₂ dissolved in the oxide, which could move that first error by 0.1 eV (6%) either way. Those are all in Si, SiGe, SiC or SiO₂, and no other material's, passivant's or step's energy was checked."}], "members": [{"member": "Cl", "note": "In HSE06 the step between the relaxed ends differs from its name, as Si218–O282 also breaks. In r²SCAN the program warned that an end may lie above its minimum, which would make the barrier from it too low. In r²SCAN the path dips at least 0.12 eV under its start on that side of the top, so the barrier from that dip is higher. The two paths differ in whether Si218–O282 changes, so some of the functionals' spread may come from that.", "HSE06": 2.52, "HISS": 2.63, "r²SCAN": 2.23, "r²SCAN+rVV10": 2.22, "RPBE": 2.3}, {"member": "H", "note": "In r²SCAN another route's end, with the products placed otherwise, lies 1.78 eV under this one's, so the barrier from there is that much higher.", "HSE06": 4.83, "HISS": 5.16, "r²SCAN": 4.67, "r²SCAN+rVV10": 4.64, "RPBE": 4.4}], "agreement": {"margin": 0.05, "all methods": {"on_each_member's_sign": {"agree": 2, "disagree": 0}, "on_each_pair's_order": {"agree": 1, "disagree": 0}}, "HISS against HSE06": {"on_each_member's_sign": {"agree": 2, "disagree": 0}, "on_each_pair's_order": {"agree": 1, "disagree": 0}, "mean_difference": 0.22, "mean_absolute_difference_as_percent_of_the_mean_size": 6.0, "mean_absolute_difference_in_changes_between_members_as_percent_of_their_mean_size": 9.5}, "r²SCAN against HSE06": {"on_each_member's_sign": {"agree": 2, "disagree": 0}, "on_each_pair's_order": {"agree": 1, "disagree": 0}, "mean_difference": -0.225, "mean_absolute_difference_as_percent_of_the_mean_size": 6.1, "mean_absolute_difference_in_changes_between_members_as_percent_of_their_mean_size": 5.6}, "r²SCAN+rVV10 against HSE06": {"on_each_member's_sign": {"agree": 2, "disagree": 0}, "on_each_pair's_order": {"agree": 1, "disagree": 0}, "mean_difference": -0.245, "mean_absolute_difference_as_percent_of_the_mean_size": 6.7, "mean_absolute_difference_in_changes_between_members_as_percent_of_their_mean_size": 4.8}, "RPBE against HSE06": {"on_each_member's_sign": {"agree": 2, "disagree": 0}, "on_each_pair's_order": {"agree": 1, "disagree": 0}, "mean_difference": -0.325, "mean_absolute_difference_as_percent_of_the_mean_size": 8.8, "mean_absolute_difference_in_changes_between_members_as_percent_of_their_mean_size": 9.1}}}, {"quantity": "the reverse barrier, in eV", "methods_and_checks": [{"for": ["Cl"], "about": "Plane-wave PAW DFT, with waves that fade out about a cutoff of 510 eV and end at 561, the one k-point (¼, ¼, ¼) and 0.01 eV of Gaussian smearing. A learned potential proposed each route, and r²SCAN and HSE06 each relaxed its ends and its elastic band, unless a member's note says otherwise. The other hybrids are single points on HSE06's path, and the other functionals on r²SCAN's. Each member has its own lowest route, so the partner atoms can differ, as well as what the series changes. A route has a start and an end. Each is this route's own local minimum, with the reactants or the products side by side, and their lowest form can lie well under it. A site alone was relaxed once from the clean stack's structure, with no search for lower forms. Against 10 measured activation energies of H₂'s reaction with dangling bonds and of the H's loss, with zero-point terms, HSE06 was 0.35 eV off on average (16% of their size). That missed our marks, but beat predicting no change between like cases. The others' mean misses were: HISS 0.36 eV (17%), r²SCAN 0.39 eV (18%). At the Si and Ge of a channel, its barriers counted from H₂ in the gas were on average 0.33 eV too low (21%), and its energies to free an H atom 0.48 eV too high (18%). Some of the measured barriers count from H₂ dissolved in the oxide, which could move that first error by 0.1 eV (6%) either way. Those are all in Si, SiGe, SiC or SiO₂, and no other material's, passivant's or step's energy was checked."}, {"for": ["H"], "about": "Plane-wave PAW DFT, with waves that fade out about a cutoff of 510 eV and end at 561, the one k-point (¼, ¼, ¼) and 0.01 eV of Gaussian smearing. A learned potential proposed each route, and r²SCAN and HSE06 each relaxed its ends and its elastic band, unless a member's note says otherwise. The other hybrids are single points on HSE06's path, and the other functionals on r²SCAN's. Each member has its own lowest route, so the partner atoms can differ, as well as what the series changes. A route has a start and an end. Each is this route's own local minimum, with the reactants or the products side by side, and their lowest form can lie well under it. Against 10 measured activation energies of H₂'s reaction with dangling bonds and of the H's loss, with zero-point terms, HSE06 was 0.35 eV off on average (16% of their size). That missed our marks, but beat predicting no change between like cases. The others' mean misses were: HISS 0.36 eV (17%), r²SCAN 0.39 eV (18%). At the Si and Ge of a channel, its barriers counted from H₂ in the gas were on average 0.33 eV too low (21%), and its energies to free an H atom 0.48 eV too high (18%). Some of the measured barriers count from H₂ dissolved in the oxide, which could move that first error by 0.1 eV (6%) either way. Those are all in Si, SiGe, SiC or SiO₂, and no other material's, passivant's or step's energy was checked."}], "members": [{"member": "Cl", "note": "In HSE06 the step between the relaxed ends differs from its name, as Si218–O282 also breaks. In r²SCAN the program warned that an end may lie above its minimum, which would make the barrier from it too low. In r²SCAN the path dips at least 0.12 eV under its start on that side of the top, so the barrier from that dip is higher. The two paths differ in whether Si218–O282 changes, so some of the functionals' spread may come from that.", "HSE06": 2.19, "HISS": 2.31, "r²SCAN": 2.09, "r²SCAN+rVV10": 2.08, "RPBE": 2.17}, {"member": "H", "note": "In r²SCAN another route's end, with the products placed otherwise, lies 1.78 eV under this one's, so the barrier from there is that much higher.", "HSE06": 1.9, "HISS": 2.16, "r²SCAN": 1.73, "r²SCAN+rVV10": 1.71, "RPBE": 1.49}], "agreement": {"margin": 0.05, "all methods": {"on_each_member's_sign": {"agree": 2, "disagree": 0}, "on_each_pair's_order": {"agree": 1, "disagree": 0}}, "HISS against HSE06": {"on_each_member's_sign": {"agree": 2, "disagree": 0}, "on_each_pair's_order": {"agree": 1, "disagree": 0}, "mean_difference": 0.19, "mean_absolute_difference_as_percent_of_the_mean_size": 9.3, "mean_absolute_difference_in_changes_between_members_as_percent_of_their_mean_size": 48.3}, "r²SCAN against HSE06": {"on_each_member's_sign": {"agree": 2, "disagree": 0}, "on_each_pair's_order": {"agree": 1, "disagree": 0}, "mean_difference": -0.135, "mean_absolute_difference_as_percent_of_the_mean_size": 6.6, "mean_absolute_difference_in_changes_between_members_as_percent_of_their_mean_size": 24.1}, "r²SCAN+rVV10 against HSE06": {"on_each_member's_sign": {"agree": 2, "disagree": 0}, "on_each_pair's_order": {"agree": 1, "disagree": 0}, "mean_difference": -0.15, "mean_absolute_difference_as_percent_of_the_mean_size": 7.3, "mean_absolute_difference_in_changes_between_members_as_percent_of_their_mean_size": 27.6}, "RPBE against HSE06": {"on_each_member's_sign": {"agree": 2, "disagree": 0}, "on_each_pair's_order": {"agree": 1, "disagree": 0}, "mean_difference": -0.215, "mean_absolute_difference_as_percent_of_the_mean_size": 10.5, "mean_absolute_difference_in_changes_between_members_as_percent_of_their_mean_size": 134.5}}}, {"quantity": "the reaction energy, in eV", "methods_and_checks": [{"for": ["Cl"], "about": "Plane-wave PAW DFT, with waves that fade out about a cutoff of 510 eV and end at 561, the one k-point (¼, ¼, ¼) and 0.01 eV of Gaussian smearing. A learned potential proposed each route, and r²SCAN and HSE06 each relaxed its ends and its elastic band, unless a member's note says otherwise. The other hybrids are single points on HSE06's path, and the other functionals on r²SCAN's. Each member has its own lowest route, so the partner atoms can differ, as well as what the series changes. A route has a start and an end. Each is this route's own local minimum, with the reactants or the products side by side, and their lowest form can lie well under it. A site alone was relaxed once from the clean stack's structure, with no search for lower forms. Against 10 measured activation energies of H₂'s reaction with dangling bonds and of the H's loss, with zero-point terms, HSE06 was 0.35 eV off on average (16% of their size). That missed our marks, but beat predicting no change between like cases. The others' mean misses were: HISS 0.36 eV (17%), r²SCAN 0.39 eV (18%). At the Si and Ge of a channel, its barriers counted from H₂ in the gas were on average 0.33 eV too low (21%), and its energies to free an H atom 0.48 eV too high (18%). Some of the measured barriers count from H₂ dissolved in the oxide, which could move that first error by 0.1 eV (6%) either way. Those are all in Si, SiGe, SiC or SiO₂, and no other material's, passivant's or step's energy was checked."}, {"for": ["H"], "about": "Plane-wave PAW DFT, with waves that fade out about a cutoff of 510 eV and end at 561, the one k-point (¼, ¼, ¼) and 0.01 eV of Gaussian smearing. A learned potential proposed each route, and r²SCAN and HSE06 each relaxed its ends and its elastic band, unless a member's note says otherwise. The other hybrids are single points on HSE06's path, and the other functionals on r²SCAN's. Each member has its own lowest route, so the partner atoms can differ, as well as what the series changes. A route has a start and an end. Each is this route's own local minimum, with the reactants or the products side by side, and their lowest form can lie well under it. Against 10 measured activation energies of H₂'s reaction with dangling bonds and of the H's loss, with zero-point terms, HSE06 was 0.35 eV off on average (16% of their size). That missed our marks, but beat predicting no change between like cases. The others' mean misses were: HISS 0.36 eV (17%), r²SCAN 0.39 eV (18%). At the Si and Ge of a channel, its barriers counted from H₂ in the gas were on average 0.33 eV too low (21%), and its energies to free an H atom 0.48 eV too high (18%). Some of the measured barriers count from H₂ dissolved in the oxide, which could move that first error by 0.1 eV (6%) either way. Those are all in Si, SiGe, SiC or SiO₂, and no other material's, passivant's or step's energy was checked."}], "members": [{"member": "Cl", "note": "In HSE06 the step between the relaxed ends differs from its name, as Si218–O282 also breaks. In r²SCAN the program warned that an end may lie above its minimum, which would make the barrier from it too low. In r²SCAN the path dips at least 0.12 eV under its start on that side of the top, so the barrier from that dip is higher. The two paths differ in whether Si218–O282 changes, so some of the functionals' spread may come from that.", "HSE06": 0.32, "HISS": 0.32, "r²SCAN": 0.14, "r²SCAN+rVV10": 0.14, "RPBE": 0.14}, {"member": "H", "note": "In r²SCAN another route's end, with the products placed otherwise, lies 1.78 eV under this one's, so the barrier from there is that much higher.", "HSE06": 2.93, "HISS": 3.0, "r²SCAN": 2.95, "r²SCAN+rVV10": 2.93, "RPBE": 2.91}], "agreement": {"margin": 0.05, "all methods": {"on_each_member's_sign": {"agree": 2, "disagree": 0}, "on_each_pair's_order": {"agree": 1, "disagree": 0}}, "HISS against HSE06": {"on_each_member's_sign": {"agree": 2, "disagree": 0}, "on_each_pair's_order": {"agree": 1, "disagree": 0}, "mean_difference": 0.035, "mean_absolute_difference_as_percent_of_the_mean_size": 2.2, "mean_absolute_difference_in_changes_between_members_as_percent_of_their_mean_size": 2.7}, "r²SCAN against HSE06": {"on_each_member's_sign": {"agree": 2, "disagree": 0}, "on_each_pair's_order": {"agree": 1, "disagree": 0}, "mean_difference": -0.08, "mean_absolute_difference_as_percent_of_the_mean_size": 6.2, "mean_absolute_difference_in_changes_between_members_as_percent_of_their_mean_size": 7.7}, "r²SCAN+rVV10 against HSE06": {"on_each_member's_sign": {"agree": 2, "disagree": 0}, "on_each_pair's_order": {"agree": 1, "disagree": 0}, "mean_difference": -0.09, "mean_absolute_difference_as_percent_of_the_mean_size": 5.5, "mean_absolute_difference_in_changes_between_members_as_percent_of_their_mean_size": 6.9}, "RPBE against HSE06": {"on_each_member's_sign": {"agree": 2, "disagree": 0}, "on_each_pair's_order": {"agree": 1, "disagree": 0}, "mean_difference": -0.1, "mean_absolute_difference_as_percent_of_the_mean_size": 6.2, "mean_absolute_difference_in_changes_between_members_as_percent_of_their_mean_size": 6.1}}}, {"quantity": "the top's height over the separated reactants, with the site neutral, any molecule in the gas and any carrier at the band edge of 4H-SiC, in eV", "methods_and_checks": [{"for": ["Cl"], "about": "Plane-wave PAW DFT, with waves that fade out about a cutoff of 510 eV and end at 561, the one k-point (¼, ¼, ¼) and 0.01 eV of Gaussian smearing. A learned potential proposed each route, and r²SCAN and HSE06 each relaxed its ends and its elastic band, unless a member's note says otherwise. The other hybrids are single points on HSE06's path, and the other functionals on r²SCAN's. Each member has its own lowest route, so the partner atoms can differ, as well as what the series changes. A route has a start and an end. Each is this route's own local minimum, with the reactants or the products side by side, and their lowest form can lie well under it. A site alone was relaxed once from the clean stack's structure, with no search for lower forms. Against 10 measured activation energies of H₂'s reaction with dangling bonds and of the H's loss, with zero-point terms, HSE06 was 0.35 eV off on average (16% of their size). That missed our marks, but beat predicting no change between like cases. The others' mean misses were: HISS 0.36 eV (17%), r²SCAN 0.39 eV (18%). At the Si and Ge of a channel, its barriers counted from H₂ in the gas were on average 0.33 eV too low (21%), and its energies to free an H atom 0.48 eV too high (18%). Some of the measured barriers count from H₂ dissolved in the oxide, which could move that first error by 0.1 eV (6%) either way. Those are all in Si, SiGe, SiC or SiO₂, and no other material's, passivant's or step's energy was checked."}, {"for": ["H"], "about": "Plane-wave PAW DFT, with waves that fade out about a cutoff of 510 eV and end at 561, the one k-point (¼, ¼, ¼) and 0.01 eV of Gaussian smearing. A learned potential proposed each route, and r²SCAN and HSE06 each relaxed its ends and its elastic band, unless a member's note says otherwise. The other hybrids are single points on HSE06's path, and the other functionals on r²SCAN's. Each member has its own lowest route, so the partner atoms can differ, as well as what the series changes. A route has a start and an end. Each is this route's own local minimum, with the reactants or the products side by side, and their lowest form can lie well under it. Against 10 measured activation energies of H₂'s reaction with dangling bonds and of the H's loss, with zero-point terms, HSE06 was 0.35 eV off on average (16% of their size). That missed our marks, but beat predicting no change between like cases. The others' mean misses were: HISS 0.36 eV (17%), r²SCAN 0.39 eV (18%). At the Si and Ge of a channel, its barriers counted from H₂ in the gas were on average 0.33 eV too low (21%), and its energies to free an H atom 0.48 eV too high (18%). Some of the measured barriers count from H₂ dissolved in the oxide, which could move that first error by 0.1 eV (6%) either way. Those are all in Si, SiGe, SiC or SiO₂, and no other material's, passivant's or step's energy was checked."}], "members": [{"member": "Cl", "note": "In HSE06 the step between the relaxed ends differs from its name, as Si218–O282 also breaks. In r²SCAN the program warned that an end may lie above its minimum, which would make the barrier from it too low. In r²SCAN the path dips at least 0.12 eV under its start on that side of the top, so the barrier from that dip is higher. The two paths differ in whether Si218–O282 changes, so some of the functionals' spread may come from that.", "HSE06": 2.96, "HISS": 2.99, "r²SCAN": 2.59, "r²SCAN+rVV10": 2.35, "RPBE": 3.47}, {"member": "H", "note": "In r²SCAN another route's end, with the products placed otherwise, lies 1.78 eV under this one's, so the barrier from there is that much higher.", "HSE06": 5.12, "HISS": 5.37, "r²SCAN": 4.7, "r²SCAN+rVV10": 4.42, "RPBE": 5.21}], "agreement": {"margin": 0.05, "all methods": {"on_each_member's_sign": {"agree": 2, "disagree": 0}, "on_each_pair's_order": {"agree": 1, "disagree": 0}}, "HISS against HSE06": {"on_each_member's_sign": {"agree": 2, "disagree": 0}, "on_each_pair's_order": {"agree": 1, "disagree": 0}, "mean_difference": 0.14, "mean_absolute_difference_as_percent_of_the_mean_size": 3.5, "mean_absolute_difference_in_changes_between_members_as_percent_of_their_mean_size": 10.2}, "r²SCAN against HSE06": {"on_each_member's_sign": {"agree": 2, "disagree": 0}, "on_each_pair's_order": {"agree": 1, "disagree": 0}, "mean_difference": -0.395, "mean_absolute_difference_as_percent_of_the_mean_size": 9.8, "mean_absolute_difference_in_changes_between_members_as_percent_of_their_mean_size": 2.3}, "r²SCAN+rVV10 against HSE06": {"on_each_member's_sign": {"agree": 2, "disagree": 0}, "on_each_pair's_order": {"agree": 1, "disagree": 0}, "mean_difference": -0.655, "mean_absolute_difference_as_percent_of_the_mean_size": 16.2, "mean_absolute_difference_in_changes_between_members_as_percent_of_their_mean_size": 4.2}, "RPBE against HSE06": {"on_each_member's_sign": {"agree": 2, "disagree": 0}, "on_each_pair's_order": {"agree": 1, "disagree": 0}, "mean_difference": 0.3, "mean_absolute_difference_as_percent_of_the_mean_size": 7.4, "mean_absolute_difference_in_changes_between_members_as_percent_of_their_mean_size": 19.4}}}]}